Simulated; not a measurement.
{"material": "P6₃/mmc MnSb(10-10) on Fm-3m Co₂MnGe(110)", "family": "joints between two conductors", "design": {"substrate": "Co2MnGe", "film": "MnSb", "fit": 1}, "method": "One abrupt interface between two stoichiometric slabs in vacuum, at 0 K, with the film strained to the substrate. Indices are on the axes of each space group's standard setting. Each crystal was relaxed beforehand in r²SCAN+rVV10 in VASP. The learned potential PET-MAD ranked its faces and endings, and with D3 chose the arrangement, and but for magnetic metals and some other magnets set the film's thinning and inner displacements and each slab's far face, which DFT holds as they are. r²SCAN+rVV10 in our DFT code (PAW, 480 eV, dipole correction) relaxed up to 6 Å on each side of the interface, and the same atoms of each slab alone, for up to three pairs of endings. The values are those of the pair with the highest work of separation less the cost of its two cuts, which is the potential's less what the bare slabs gain in DFT.", "check_against_measurements": {"summary": "The works were compared with published values for 30 pairs. The 6 pairs of solid elements, whose values rest on estimated surface energies, were 0.27 J/m² off (root mean square), but the 24 of a metal on a carbide, nitride or boride, mostly measured as liquid drops and then raised by 28% (the median by which the solid metals' calculated surface energies exceed their liquids' measured surface tensions), were 1.3 J/m² too high on average, and their differences hardly beat predicting none (1.15 against 1.26 J/m²). The work functions of 41 faces, nearly all of elements, were 0.31 eV off, and 0.11 eV too low on average. Works between other compounds, and the distance, are unchecked. About a fifth of the library was added after this comparison: most of its magnets, ordered alloys and semimetals, every crystal of over 24 atoms, and those with Pr, Nd or a noble gas.", "properties": {"work of separation": {"bar": "missed, with an error in a change of 1.18 J/m², against a bar of 0.45 and 1.44 for predicting no change", "least_change_taken_as_resolved": "1.45 J/m²"}, "contact potential": {"bar": "missed, with an error in a change of 0.41 eV, against a bar of 0.30 and 0.82 for predicting no change", "least_change_taken_as_resolved": "0.45 eV"}}}, "warnings": ["r²SCAN often makes a magnetic metal's moments too large, as it may Co₂MnGe's.", "r²SCAN often makes a magnetic metal's moments too large, as it may MnSb's.", "Only one relative direction of the two magnets' spins was tried, with their net moments parallel.", "Nothing tests how far the two crystals would react in time, or whether this interface could be grown. Other faces, endings or oxygen contents can give very different values."], "substrate": {"formula": "Co2MnGe", "space_group": "Fm-3m", "lattice_lengths_A": [5.669, 5.669, 5.669], "face": "(110)", "cells_in_the_ending": 1, "outer_planes_before_relaxing": "Co₂MnGe, Co₂MnGe at 2.0 Å", "on_the_relaxed_bare_face": "each element's outermost atom lies at a depth of 0.0 Å for Mn, 0.0 Å for Ge and 0.0 Å for Co", "bare_work_function_eV": 4.69}, "film": {"formula": "MnSb", "space_group": "P6_3/mmc", "lattice_lengths_A": [4.125, 4.125, 5.763], "face": "(10-10)", "cells_in_the_ending": 1, "outer_planes_before_relaxing": "Sb, Mn₂ at 1.2 Å, Sb at 2.4 Å", "on_the_relaxed_bare_face": "each element's outermost atom lies at a depth of 0.0 Å for Sb and 1.3 Å for Mn", "note": "The lattice lengths are the unstrained crystal's, and the bare levels the strained film's.", "bare_work_function_eV": 4.69}, "fit": "1 cell of MnSb(10-10) on 1 of Co₂MnGe(110), with [1-210] along [1-10], in 22.7 Å² and 40 atoms; the film is strained by −1.6% and −2.8% in the plane and +2.4% along its normal", "values": {"work_of_separation_J_per_m2": 2.31, "shortest_distance_across_A": 2.5, "contact_potential_eV": 0.0}, "standard_errors": {}, "definitions": {"work_of_separation_J_per_m2": "The energy to part the interface into two relaxed slabs, with the film still strained.", "shortest_distance_across_A": "The shortest distance between an atom of the substrate and one of the film.", "contact_potential_eV": "The film's work function less the substrate's, on the bare faces that join."}, "search": ["the learned potential PET-MAD, with D3's dispersion, relaxed 32 placings, and has a work of separation of 2.52 J/m² for this one", "Co₂MnGe ends, before relaxing and in one cell of its face, in Co₂MnGe, Co₂MnGe at 2.0 Å", "MnSb ends, before relaxing and in one cell of its face, in Sb, Mn₂ at 1.2 Å, Sb at 2.4 Å", "the potential has no spin, and was given Ni in place of Co, Cr in place of Mn and V in place of Mn", "in the search, magnetic Co₂MnGe kept its bulk's structure throughout", "in the search, magnetic MnSb kept its bulk's structure throughout"], "other_endings": [], "bonding": "shortest distance across 2.50 Å (Sb–Co, the film's atom first); contacts within 1.17 times their covalent radii and 0.7 Å of both atoms' shortest: Sb–Co 8.8 per nm² at 2.50 Å, Sb–Mn 8.8 per nm² at 2.76 Å, Mn–Ge 8.8 per nm² at 3.00 Å, Mn–Mn 8.8 per nm² at 3.10 Å", "magnetism": ["bulk Co₂MnGe is ferromagnetic, with 1.0 µB on Co and 3.2 µB on Mn and 5.0 µB for each formula unit, which came lowest from 10 collinear starts in VASP's r²SCAN before it was relaxed, by 159 meV for each magnetic atom; longer and non-collinear orders weren't tried, and the real crystal's may differ", "in our DFT code's spheres, which differ from VASP's, its magnetic atoms nearest the interface have 1.0 µB on Co and 3.4 µB on Mn, against 1.4 µB on Co and 3.6 µB on Mn at the bare face; inside the slab they have 1.0 µB on Co and 3.2 µB on Mn", "bulk MnSb is ferromagnetic, with 3.8 µB on Mn and 3.7 µB for each formula unit, which came lowest from 6 collinear starts in VASP's r²SCAN before it was relaxed, by 80 meV for each magnetic atom; longer and non-collinear orders weren't tried, and the real crystal's may differ", "in our DFT code's spheres, which differ from VASP's, its magnetic atoms nearest the interface have 3.6 µB on Mn, against 3.9 µB on Mn at the bare face; inside the slab they have 3.7 µB on Mn", "with spins started as in the bulk, the joined cell has 60.4 µB, and its parts 61.8"], "moments_of_the_structures_atoms_bohr_magnetons": [1.4, 1.4, 3.52, -0.07, 1.08, 1.08, 3.15, -0.05, 1.03, 1.03, 3.16, -0.05, 1.05, 1.05, 3.14, -0.05, 1.11, 1.11, 3.03, -0.05, 1.01, 1.01, 3.39, -0.06, -0.2, 3.91, 3.91, -0.16, -0.17, 3.72, 3.72, -0.17, -0.16, 3.72, 3.72, -0.17, -0.17, 3.58, 3.58, -0.08], "structure": {"cell_A": [[4.009, 0.0, 0.0], [0.0, 5.669, 0.0], [0.0, 0.0, 38.4]], "symbols": "Co Co Mn Ge Co Co Mn Ge Co Co Mn Ge Co Co Mn Ge Co Co Mn Ge Co Co Mn Ge Sb Mn Mn Sb Sb Mn Mn Sb Sb Mn Mn Sb Sb Mn Mn Sb", "substrate_atoms": 24, "positions_from_the_learned_potential_A": [[0.0, 1.42, 6.53], [0.0, 4.25, 6.53], [2.0, 2.83, 6.53], [2.0, 0.0, 6.53], [2.0, 4.25, 8.53], [2.0, 1.42, 8.53], [0.0, 0.0, 8.53], [0.0, 2.83, 8.53], [0.0, 1.42, 10.53], [0.0, 4.25, 10.53], [2.0, 2.83, 10.53], [2.0, 0.0, 10.53], [2.0, 4.25, 12.54], [2.0, 1.42, 12.54], [0.0, 0.0, 12.54], [0.0, 2.83, 12.54], [0.0, 1.42, 14.54], [0.0, 4.25, 14.54], [2.0, 2.83, 14.54], [2.0, 0.0, 14.54], [2.0, 4.25, 16.55], [2.0, 1.42, 16.55], [0.0, 0.0, 16.55], [0.0, 2.83, 16.55], [0.01, 2.83, 31.87], [2.01, 4.25, 30.65], [2.01, 1.41, 30.65], [0.01, 5.67, 29.43], [2.01, 2.83, 28.22], [0.01, 4.25, 27.0], [0.01, 1.41, 27.0], [2.01, 5.67, 25.78], [0.01, 2.83, 24.56], [2.01, 4.25, 23.34], [2.01, 1.41, 23.34], [0.01, 5.67, 22.12], [2.01, 2.83, 20.9], [0.01, 4.25, 19.68], [0.01, 1.41, 19.68], [2.01, 5.67, 18.46]], "relaxed_positions_A": [[0.0, 1.42, 6.53], [0.0, 4.25, 6.53], [2.0, 2.83, 6.53], [2.0, 0.0, 6.53], [2.0, 4.25, 8.53], [2.0, 1.42, 8.53], [0.0, 0.0, 8.53], [0.0, 2.83, 8.53], [0.0, 1.42, 10.53], [0.0, 4.25, 10.53], [2.0, 2.83, 10.53], [2.0, 0.0, 10.53], [2.0, 4.26, 12.54], [2.0, 1.41, 12.54], [0.0, -0.0, 12.54], [-0.0, 2.83, 12.54], [0.0, 1.42, 14.55], [0.0, 4.25, 14.55], [2.0, 2.83, 14.51], [2.0, -0.0, 14.55], [2.0, 4.17, 16.49], [2.0, 1.5, 16.49], [0.0, -0.0, 16.59], [0.0, 2.83, 16.62], [-0.0, 2.83, 31.5], [2.0, 4.25, 30.28], [2.0, 1.42, 30.28], [-0.0, 5.67, 29.06], [2.0, 2.83, 27.84], [-0.0, 4.25, 26.62], [-0.0, 1.42, 26.62], [2.0, 5.67, 25.4], [-0.0, 2.83, 24.18], [2.0, 4.26, 22.98], [2.0, 1.41, 22.98], [-0.0, 5.67, 21.72], [2.0, 2.83, 20.58], [-0.0, 4.18, 19.3], [-0.0, 1.49, 19.3], [2.0, 5.67, 18.49]], "largest_force_eV_per_A": 0.06}, "run_times": ["structure search with the learned potential PET-MAD and D3 (40 atoms): 73 s on 16 vCPUs (AMD EPYC).", "r²SCAN+rVV10 relaxation of a slab in our DFT code, 3 runs (16 to 40 atoms): 44 to 397 s each on 16 vCPUs (AMD EPYC).", "r²SCAN+rVV10 single point of a slab in our DFT code, 3 runs (16 to 40 atoms): 44 to 276 s each on 16 vCPUs (AMD EPYC)."]}